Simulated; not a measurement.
{"formula": "Ac6BiO12", "space_group": "R-3", "property": "Bader charges", "method": {"name": "r²SCAN, with Bader's analysis of the density", "program": "our DFT code", "known_error": "In our tests on over 100 crystals, our DFT code's and VASP's mean charges of an element differed by 0.01 e in the median, and by about 0.3 e at most, in perchlorates, where our DFT code's match a calculation with all the electrons."}, "notes": ["Sites are numbered by element in the order of the structure's list, and are given only where an element's atoms differ by 0.05 e or more.", "A Bader charge is not an oxidation state: in a salt it's usually smaller, and in an alloy it also counts how the atoms share the space.", "Our own script averages the atoms' charges, and gives any maximum of the density on a bond between two like atoms of a non-metal or metalloid to those atoms.", "Electrons between the atoms, as in an electride, count as an atom's unless the density has a maximum there.", "The values leave out spin–orbit coupling.", "The remaining notes are on the crystal's structure and ground state.", "r²SCAN can give a metal moments that are too large, or that the real one lacks, and can choose the wrong order."], "caution": "The crystal's structure or ground state is in some doubt; see the notes after the results.", "values": {"mean_charges_e": {"Bi": 2.53, "Ac": 2.27, "O": -1.34}, "charges_of_unlike_sites_e": {"O1": -1.37, "O2": -1.32}, "mean_basin_volumes_Å3": {"Bi": 13.7, "Ac": 22.4, "O": 16.5}}, "structure": {"cell": {"a": 10.779, "c": 10.305}, "sites": [["Bi", "3a", 0, 0, 0], ["Ac", "18f", 0.0508, 0.2575, 0.6537], ["O", "18f", 0.0391, 0.2279, 0.4047], ["O", "18f", 0.043, 0.1887, 0.8931]], "relaxed_in": "r²SCAN", "starting_structure": "a calculated one from the Alexandria database"}, "ground_state": {"method": "r²SCAN", "program": "our DFT code", "energy_above_hull_meV_per_atom": 41, "magnetic_order": "ferromagnetic"}, "notes_on_the_results": {"notes": ["The remaining notes are on the crystal's structure and ground state.", "The ground state's Fermi level lies less than 0.1 eV below a gap of about 2.1 eV, with 1 hole between them for every 19 atoms. The crystal's carriers and moments are those of holes in its anions' p bands. A functional without exact exchange spreads such holes too far, and so can a hybrid on the same symmetric structure. A real crystal would probably trap them, on single anions or in bonds between two, and not be a magnetic metal."]}, "run_times": {"this_property": ["Our DFT code, r²SCAN single point with Bader charges (19 atoms, 275 k-points, spin-polarised): 2.1 min on 16 vCPUs (Intel Xeon)."]}}